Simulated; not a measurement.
{"formula": "SrTiO3", "space_group": "Pm-3m", "property": "relaxed structure and ground state", "method": {"name": "r²SCAN0", "program": "dft", "in_general": "The crystal is relaxed with density functional theory in a plane-wave PAW code, using r²SCAN0, a hybrid of r²SCAN with a quarter of exact exchange, with spin. DFT starts from a learned potential's guess (PET-MAD or PET-OMat) where that lies near the starting structure, and from the starting structure too where the guess goes far. A few collinear magnetic orders are tried wherever a moment survives, and the relaxation keeps the starting symmetry unless such an order lowers it. All this is at 0 K, for perfectly ordered crystals, without zero-point energy, spin–orbit coupling, a Hubbard U or long-range dispersion forces. Here r²SCAN relaxes each crystal first and searches its magnetic orders. r²SCAN0 then relaxes it again on a coarser k-mesh, and its energy is corrected to the usual mesh by the change that r²SCAN shows between the two. In HSE06, where we tested it, that leaves an error of about 2 meV per atom in an insulator, and up to 20 in a metal. Where both functionals give a crystal no moments and a gap of over 0.15 eV, and r²SCAN shows that the coarser mesh displaces its structure, that is corrected in the same way."}, "structure": {"cell": {"a": 3.881}, "sites": [["Sr", "1a", 0, 0, 0], ["Ti", "1b", 0.5, 0.5, 0.5], ["O", "3c", 0, 0.5, 0.5]], "relaxed_in": "r²SCAN0", "starting_structure": "a measured one from the Crystallography Open Database", "before_relaxation": {"space_group": "Pm-3m", "cell": {"a": 3.905}, "sites": [["Sr", "1a", 0, 0, 0], ["Ti", "1b", 0.5, 0.5, 0.5], ["O", "3c", 0, 0.5, 0.5]]}}, "values": {"volume_Å3_per_atom": 11.69, "density_g_per_cm3": 5.21, "band_gap_eV": 4.45, "least_direct_gap_eV": 4.8, "magnetic_order": "none"}, "measured": ["Measured at an unlisted temperature: a = 3.905 Å (Longo et al., Physical Chemistry Chemical Physics, 2010; COD 7212245). The relaxed volume is 1.8% smaller."], "notes_on_the_results": {"notes": ["Relaxed SrTiO₃: space group Pm-3m, 5 atoms in the primitive cell, 11.69 Å³ per atom, 5.21 g/cm³", "Neighbours: Sr has 12 O at 2.74 Å [SrO₁₂ cuboctahedron]. Ti has 6 O at 1.94 Å [TiO₆ octahedron]. O has 2 Ti at 1.94 Å (180° apart) and 4 Sr at 2.74 Å. The shortest Sr–Ti distance is 3.36 Å, Sr–Sr 3.88 Å and Ti–Ti 3.88 Å.", "Formation energy: −3.511 eV per atom, from fcc Sr (space group Fm-3m, ferromagnetic in the lowest state that our search found in r²SCAN0, unlike the real metal), ω-Ti (space group P6/mmm; r²SCAN0 puts this form 25 meV per atom lower than hcp Ti) and O₂ molecules.", "Magnetism: no moments.", "r²SCAN had relaxed the crystal to 11.93 Å³ per atom.", "Band gap (r²SCAN0): 4.45 eV, indirect, from R to Γ. The least direct gap is 4.80 eV, at Γ. On this structure r²SCAN's gap is 2.31 eV, and its least direct gap is 2.66 eV."]}, "run_times": {"this_calculation": ["r²SCAN single point, 4 runs (5 atoms): from 2 s (5×5×5 k-mesh) to 12 s (128 k-points, spin-polarised) on 4 vCPUs (Intel Xeon), summing to 24 s.", "r²SCAN relaxation (5 atoms, 128 k-points, 3 steps): 11 s on 4 vCPUs (Intel Xeon).", "r²SCAN0 relaxation (5 atoms, 5×5×5 k-mesh, 3 steps): 36 s on 16 vCPUs (Intel Xeon).", "r²SCAN single point with band energies, 2 runs (5 atoms, 256 k-points): 2 s (bands at 4 k-points) and 3 s (bands at 44 k-points) on 4 vCPUs (Intel Xeon).", "r²SCAN0 single point (5 atoms, 256 k-points): 12 s on 16 vCPUs (Intel Xeon).", "Together these used 15 vCPU-minutes."]}}